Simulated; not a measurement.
{"formula": "SrV3O7", "space_group": "Pmmn", "property": "electric field gradients and quadrupole couplings", "method": {"name": "r²SCAN+U (U = 1 eV on V)", "program": "dft", "known_error": "In our tests on 74 crystals, none a known magnet or with a U, 83 quadrupole couplings lay typically 10% from the measured ones, but small ones can be far off, and in four salts with nearly degenerate d orbitals Fe's Mössbauer splittings were mostly 1.6 to 3 times too large."}, "notes": ["The gradients are for atoms at rest. Vzz is the tensor's principal value of largest size. A coupling is the size of eQVzz/h, for the isotope's tabulated quadrupole moment Q (Stone, IAEA, INDC(NDS)-0833, 2021). A site's number counts its element's sites in the structure's order.", "The gradients are those of the magnetic state, whose order, uneven filling of the orbitals or slight distortion can give a site a gradient or an asymmetry that the structure's symmetry forbids. Where it makes a site's atoms differ, the largest is given. An NQR line leaves out the hyperfine field of that order, which would split it.", "The remaining notes are on the crystal's structure and ground state.", "r²SCAN+U can choose the wrong magnetic order, or give one to a crystal that really has none.", "A U can give moments to a compound with one d electron that really has none, as it does the metal SrVO₃, and VO₂, whose ions really pair."], "caution": "Some of these results are doubtful; see the notes after them.", "values": {"sites": {"Sr": {"Vzz_1e21_V_per_m2": -7.17, "asymmetry": 0.87, "isotope": "87Sr", "quadrupole_coupling_size_MHz": 52.9, "highest_NQR_line_MHz": 8.24}, "V1": {"Vzz_1e21_V_per_m2": 7.33, "asymmetry": 0.21, "Vzz_axis": "along c (towards a neighbouring O)", "isotope": "51V", "quadrupole_coupling_size_MHz": 9.22, "highest_NQR_line_MHz": 1.97}, "V2": {"Vzz_1e21_V_per_m2": 7.58, "asymmetry": 0.01, "Vzz_axis": "towards a neighbouring O", "isotope": "51V", "quadrupole_coupling_size_MHz": 9.53, "highest_NQR_line_MHz": 2.04}, "O1": {"Vzz_1e21_V_per_m2": 0.85, "asymmetry": 0.8, "isotope": "17O", "quadrupole_coupling_size_MHz": 0.529, "highest_NQR_line_MHz": 0.145}, "O2": {"Vzz_1e21_V_per_m2": 0.48, "asymmetry": 0.41, "isotope": "17O", "quadrupole_coupling_size_MHz": 0.296, "highest_NQR_line_MHz": 0.086}, "O3": {"Vzz_1e21_V_per_m2": -2.66, "asymmetry": 0.77, "isotope": "17O", "quadrupole_coupling_size_MHz": 1.65, "highest_NQR_line_MHz": 0.452}}}, "structure": {"origin_choice": 2, "cell": {"a": 5.271, "b": 10.495, "c": 5.4}, "sites": [["Sr", "2a", 0.25, 0.25, 0.1446], ["V", "2b", 0.25, 0.75, 0.4094], ["V", "4e", 0.25, 0.0167, 0.622], ["O", "2b", 0.25, 0.75, 0.1084], ["O", "4e", 0.25, 0.049, 0.9143], ["O", "8g", 0.0132, 0.6205, 0.5385]], "relaxed_in": "r²SCAN+U (U = 1 eV on V)", "starting_structure": "a measured one from the Crystallography Open Database"}, "ground_state": {"method": "r²SCAN+U", "program": "dft", "energy_above_hull_meV_per_atom": 10, "magnetic_order": "antiferromagnetic"}, "notes_on_the_results": {"notes": ["By Löwdin's projections, V1's d orbitals hold 3.27 electrons, and dxy + dx²−y² − (dxz + dyz)/2 − dz² is +0.35, with z along the axis of Vzz; V2's d orbitals hold 3.29 electrons, and dxy + dx²−y² − (dxz + dyz)/2 − dz² is +0.34, with z along the axis of Vzz. These counts move charge from anions to cations, so they compare only between sites with like neighbours, and to about 0.03 electron. A positive imbalance makes Vzz more positive, but uneven p orbitals, which aren't counted, often outweigh it.", "Where the asymmetry is near 1, Vzz's sign and axis say little.", "The remaining notes are on the crystal's structure and ground state.", "The electrons with a U may settle in several states, and this is the lowest that a search found in this cell."]}, "run_times": {"this_property": ["r²SCAN+U single point with electric field gradients (22 atoms, 144 k-points, spin-polarised): 25 s on 16 vCPUs (AMD EPYC).", "r²SCAN+U single point (22 atoms, 144 k-points, spin-polarised): 45 s on 16 vCPUs (AMD EPYC).", "Together these used 19 vCPU-minutes."]}}